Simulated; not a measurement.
{"formula": "CsSrI3", "space_group": "Cmcm", "property": "electric field gradients and quadrupole couplings", "method": {"name": "r²SCAN+rVV10", "program": "dft", "known_error": "In our tests on 74 crystals, 83 quadrupole couplings of various elements lay typically 10% from the measured ones, and within 25% four times in five, though small ones can be far off."}, "notes": ["The gradients are for atoms at rest. Vzz is the tensor's principal value of largest size. A coupling is the size of eQVzz/h, for the isotope's tabulated quadrupole moment Q (Stone, IAEA, INDC(NDS)-0833, 2021). A site's number counts its element's sites in the structure's order.", "Spin–orbit coupling is left out, which can move the gradients at and beside I. In our tests it moved some heavy elements' by next to nothing, and Bi's in Bi₂Se₃ by over half.", "The remaining notes are on the crystal's structure and ground state.", "The gap of a halide in r²SCAN+rVV10 is typically 25 to 35% too narrow, by our tests.", "With spin–orbit coupling a gap in r²SCAN+rVV10 is usually too narrow, so it needn't be nearer the real one than the gap without."], "caution": "Some of these results are doubtful; see the notes after them.", "structure": {"cell": {"a": 4.803, "b": 15.603, "c": 12.407}, "sites": [["Cs", "4c", 0, 0.2512, 0.25], ["Sr", "4a", 0, 0, 0], ["I", "4c", 0, 0.9424, 0.25], ["I", "8f", 0, 0.3608, 0.5462]], "relaxed_in": "r²SCAN+rVV10", "starting_structure": "a calculated one from the Materials Project"}, "values": {"sites": {"Cs": {"Vzz_1e21_V_per_m2": 1.78, "asymmetry": 0.26, "isotope": "133Cs", "quadrupole_coupling_size_MHz": 0.148, "highest_NQR_line_MHz": 0.031}, "Sr": {"Vzz_1e21_V_per_m2": 1.14, "asymmetry": 0.02, "isotope": "87Sr", "quadrupole_coupling_size_MHz": 8.44, "highest_NQR_line_MHz": 1.41}, "I1": {"Vzz_1e21_V_per_m2": 10.6, "asymmetry": 0.97, "isotope": "127I", "quadrupole_coupling_size_MHz": 177, "highest_NQR_line_MHz": 46.9}, "I2": {"Vzz_1e21_V_per_m2": -8.31, "asymmetry": 0.45, "Vzz_axis": "at 79° to its shortest bond (to Sr)", "isotope": "127I", "quadrupole_coupling_size_MHz": 138, "highest_NQR_line_MHz": 40.0}}}, "ground_state": {"method": "r²SCAN+rVV10", "program": "dft", "energy_above_hull_meV_per_atom": 0, "magnetic_order": "none"}, "notes_on_the_results": {"notes": ["By Löwdin's projections, I1's p orbital along the axis of Vzz holds 1.76 electrons, and the two across it 1.81 each on average; I2's p orbital along the axis of Vzz holds 1.83 electrons, and the two across it 1.77 each on average. These counts move charge from anions to cations, so they compare only between sites with like neighbours, and to about 0.03 electron. In our tests an imbalance of under 0.2 electron followed the gradient poorly.", "Where the asymmetry is near 1, Vzz's sign and axis say little.", "The remaining notes are on the crystal's structure and ground state.", "Learned potentials relaxed some other structures of this formula and put them higher, and DFT didn't calculate them, so one may still be lower."]}, "run_times": {"this_property": ["r²SCAN+rVV10 single point with electric field gradients (10 atoms, 96 k-points): 45 s on 4 vCPUs (Intel Xeon).", "r²SCAN+rVV10 single point (10 atoms, 96 k-points): 67 s on 4 vCPUs (Intel Xeon).", "Together these used 7.5 vCPU-minutes."]}}